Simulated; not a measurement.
{"formula": "Ti3CO3", "space_group": "P2_1/m", "property": "Bader charges", "method": {"name": "r²SCAN, with Bader's analysis of the density", "program": "our DFT code", "known_error": "In our tests on over 100 crystals, our DFT code's and VASP's mean charges of an element differed by 0.01 e in the median, and by about 0.3 e at most, in perchlorates, where our DFT code's match a calculation with all the electrons."}, "notes": ["Sites are numbered by element in the order of the structure's list, and are given only where an element's atoms differ by 0.05 e or more.", "A Bader charge is not an oxidation state: in a salt it's usually smaller, and in an alloy it also counts how the atoms share the space.", "Our own script averages the atoms' charges, and gives any maximum of the density on a bond between two like atoms of a non-metal or metalloid to those atoms.", "Electrons between the atoms, as in an electride, count as an atom's unless the density has a maximum there."], "structure": {"cell": {"a": 6.021, "b": 2.992, "c": 8.279, "beta": 92.73}, "sites": [["Ti", "2e", 0.1121, 0.25, 0.3712], ["Ti", "2e", 0.1536, 0.25, 0.8836], ["Ti", "2e", 0.6291, 0.25, 0.3616], ["C", "2e", 0.1333, 0.25, 0.632], ["O", "2e", 0.0859, 0.25, 0.1227], ["O", "2e", 0.6256, 0.25, 0.618], ["O", "2e", 0.6421, 0.25, 0.1231]], "relaxed_in": "r²SCAN", "starting_structure": "a calculated one from the Alexandria database"}, "values": {"mean_charges_e": {"Ti": 1.95, "C": -1.97, "O": -1.3}, "charges_of_unlike_sites_e": {"Ti1": 1.83, "Ti2": 2.12, "Ti3": 1.91, "O1": -1.31, "O2": -1.39, "O3": -1.19}, "mean_basin_volumes_Å3": {"Ti": 7.7, "C": 12.0, "O": 13.1}}, "ground_state": {"method": "r²SCAN", "program": "our DFT code", "energy_above_hull_meV_per_atom": 27, "magnetic_order": "none"}, "run_times": {"this_property": ["Our DFT code, r²SCAN single point with Bader charges (14 atoms, 576 k-points): 23 s on 16 vCPUs (AMD EPYC)."]}}